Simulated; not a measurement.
{"formula": "Pd5AuTe", "space_group": "P4/mmm", "property": "optical response and colour of a metal", "method": {"name": "r²SCAN", "program": "dft", "known_error": "In our tests on 21 metals, its reflectance near 633 nm missed the measured one by 4 percentage points in the median, but by 19 to 28 in copper, TiN and AuAl₂, and in an earlier test by 38 in VN."}, "notes": ["The spectrum is that of independent particles, without local fields or spin–orbit coupling. The free electrons' damping isn't calculated, but taken as 0.1 eV. The transitions between bands are smeared by 0.1 eV, and their lifetimes, which would smooth peaks and dips, are left out.", "A reflectance is a flat surface's at normal incidence, and the colour is that of its mirror reflection in daylight. They and ε are means over polarisations. The film is free-standing and has that mean ε, and the sunlight is AM1.5G. The sphere is far smaller than the wavelength, and a value for a range is a mean over photon energy.", "The lowest plasmon is taken as the first energy at which ε₁ rises through zero with an ε₂ under 2, or under 5 if that zero is sharp. The strongest peak of energy loss can lie far higher. Over 8 eV ε₁ often grazes zero, so the plasmon can be many eV wide, and another zero could have counted. Its energy hasn't been tested against measurement."], "structure": {"cell": {"a": 4.021, "c": 7.453}, "sites": [["Pd", "1a", 0, 0, 0], ["Pd", "4i", 0, 0.5, 0.2678], ["Au", "1c", 0.5, 0.5, 0], ["Te", "1b", 0, 0, 0.5]], "relaxed_in": "r²SCAN", "starting_structure": "a calculated one from the Alexandria database"}, "values": {"unscreened_plasma_energy_of_free_electrons_eV": 4.95, "least_unscreened_plasma_energy_over_polarisations_eV": 4.58, "polarisation_of_plasmon_and_onset": "along c", "lowest_plasmon_eV": 22.16, "interband_onset_eV": null, "reflectance_percent": {"450 nm": 58, "550 nm": 59, "633 nm": 62, "650 nm": 62}, "permittivity_at_633_nm": {"ε1": -7.6, "ε2": 20}, "interband_ε2": {"0.5 eV": 71, "0.75 eV": 46, "1 eV": 34, "1.25 eV": 31, "1.5 eV": 25, "2 eV": 19, "3 eV": 11, "5 eV": 4.1}, "plasmonic_quality_−ε1/ε2_at_633_nm": 0.38, "colour_CIELAB": {"L*": 82, "a*": 1, "b*": 2, "C*": 2}, "sunlight_absorbed_by_an_opaque_piece_percent": 35, "daylight_through_a_10_nm_film_percent": 24, "width_of_hyperbolic_range_eV": 0.0, "absorption_of_a_small_sphere_in_water_um2_per_um3": {"400 to 700 nm": 18, "700 to 1350 nm": 4.8}, "mean_interband_ε2_from_800_to_2500_nm": 39}, "ground_state": {"method": "r²SCAN", "program": "dft", "energy_above_hull_meV_per_atom": 3, "magnetic_order": "none"}, "notes_on_the_results": {"notes": ["The free electrons' plasma energy is 4.95 eV (4.6 across c and 5.6 along c). The plasmon is given for light polarised along c, where the crystal conducts best. That polarisation's ε₁ first rises through zero at 5.94 eV, but with an ε₂ of 3.4 that is too damped to count as a plasmon. With such a loss a zero counts only if its width is under a fifth of its energy, and this one's width is 1.92 eV. The lowest zero that is sharp, or has little loss, is the plasmon at 22.16 eV.", "For light polarised along c, the ε₂ of the transitions between bands is already over 1 at 0.3 eV, the lowest energy that is looked at, so no onset is given. A clear window, in which it stays under 1 just above the plasmon, is looked for only where the plasmon lies under 5 eV.", "Between 0.5 and 5 eV, a small sphere of it in water absorbs with its most prominent peak at 4.78 eV, where its cross-section for each volume is 89 μm² per μm³ and ε is −1.8 + 4.4i for the polarisation that absorbs most. The sphere's plasmon needs ε₁ near −3.5 and a small ε₂.", "From 7.04 eV to 8 eV, the highest that is looked at, ε₁ is negative for one polarisation and positive for another, and that is the widest of several such stretches. But to count as hyperbolic it has to be larger in size than ε₂ in both, and no such range is 0.05 eV wide. Within that stretch it comes nearest at 7.85 eV, where ε is 0.42 + 3.2i across c and −0.46 + 3.5i along c."]}, "run_times": {"this_property": ["r²SCAN single point with independent-particle optics (7 atoms, 486 k-points, 62 empty bands, k·p interpolation between the k-points): 9.0 min on 4 vCPUs (AMD EPYC)."]}}